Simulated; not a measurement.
{"formula": "YCoF6", "space_group": "C2", "property": "phonon spectrum", "method": {"name": "harmonic phonons by finite displacements in r²SCAN+U", "program": "Our DFT code for the forces and phonopy 4.13 for the interpolation, with our own scripts for the force constants and sums", "known_error": "In our tests of r²SCAN, 11 of 136 crystals with a measured structure had an imaginary mode, and in 7 crystals whose lowest mode was at 20i to 73i cm⁻¹, VASP's lay within 9 cm⁻¹ of it."}, "notes": ["Its magnetic state has less symmetry than its space group, as has any distortion that comes with it, which can split modes, and where it makes two kinds of one named point, the softer is listed.", "The LO–TO splitting is from Born charges and ε∞ found by perturbation theory in our DFT code with PBEsol+U, on the crystal as relaxed in PBEsol+U, with a U of 3.32 eV on Co, so the longitudinal modes and the highest frequency are less sure than the rest.", "The optical frequencies at Γ are without the shift of the longitudinal modes.", "The zone's boundary is listed only where a wave doubles the cell.", "A negative frequency is an imaginary one.", "Wavevectors q are in the reciprocal axes of the conventional cell. After ≡ comes the shortest equivalent one.", "The remaining notes are on the crystal's structure and ground state.", "In our tests on five chlorides and bromides, the gap in r²SCAN with a U was up to 1.5 eV too narrow. We have tested no fluoride, whose gap may be several eV too narrow.", "r²SCAN+U can choose the wrong magnetic order, or give one to a crystal that really has none.", "With a U, an order of the d orbitals can distort a crystal far more than it really does."], "caution": "Some of these results are doubtful; see the notes after them.", "values": {"has_imaginary_modes": null, "highest_frequency_cm-1": 619, "optical_frequencies_at_gamma_cm-1": [88, 93, 96, 123, 162, 163, 220, 227, 240, 257, 279, 281, 286, 324, 326, 341, 415, 457, 463, 483, 589], "highest_longitudinal_frequency_at_gamma_cm-1": 619, "frequencies_at_zone_boundary_cm-1": {"q = (1, 0, 0) ≡ (0, 1, 0)": [-11, 50, 64, 96, 113, 119, 152, 167, 180, 199, 231, 237, 250, 266, 272, 284, 298, 360, 378, 434, 454, 484, 562, 594], "q = (1/2, 1/2, 0)": [40, 58, 90, 99, 105, 121, 149, 171, 194, 207, 227, 237, 258, 271, 275, 297, 311, 356, 379, 426, 450, 484, 566, 589], "q = (1, 0, 1/2) ≡ (0, 1, 1/2)": [51, 74, 88, 93, 102, 136, 142, 158, 192, 208, 246, 250, 265, 278, 286, 295, 344, 368, 400, 418, 459, 490, 526, 573], "q = (1/2, 1/2, 1/2)": [56, 74, 92, 94, 102, 134, 143, 154, 200, 203, 218, 241, 258, 268, 287, 290, 321, 353, 377, 442, 458, 481, 541, 573], "q = (0, 0, 1/2)": [68, 68, 113, 121, 128, 134, 135, 143, 187, 212, 214, 234, 260, 260, 279, 313, 321, 338, 342, 429, 452, 457, 595, 613]}, "dispersion_cm-1": {"(ζ, 0, 0)": {"ζ = 0": [0, 0, 0, 88, 94, 97, 130, 162, 185, 220, 227, 241, 257, 279, 282, 313, 326, 338, 345, 415, 463, 472, 587, 589], "ζ = 1/4*": [35, 45, 67, 89, 96, 104, 150, 173, 175, 215, 221, 233, 272, 273, 280, 309, 324, 339, 359, 417, 456, 476, 583, 588], "ζ = 1/2*": [56, 64, 89, 98, 100, 120, 155, 165, 198, 210, 224, 233, 260, 274, 278, 298, 308, 340, 385, 420, 460, 480, 572, 584], "ζ = 3/4*": [55, 57, 80, 95, 106, 114, 156, 172, 196, 206, 224, 239, 252, 268, 278, 289, 294, 341, 390, 424, 466, 486, 563, 586], "ζ = 1": [-11, 50, 64, 96, 113, 119, 152, 167, 180, 199, 231, 237, 250, 266, 272, 284, 298, 360, 378, 434, 454, 484, 562, 594]}, "(0, ζ, 0)": {"ζ = 0": [0, 0, 0, 91, 93, 96, 124, 163, 186, 220, 228, 240, 258, 281, 286, 297, 324, 329, 341, 431, 457, 482, 585, 591], "ζ = 1/4*": [-32, 32, 39, 89, 93, 95, 132, 166, 185, 218, 225, 237, 260, 277, 284, 294, 322, 340, 344, 431, 455, 483, 582, 592], "ζ = 1/2*": [-39, 55, 64, 80, 97, 99, 148, 172, 179, 213, 224, 233, 260, 268, 282, 289, 314, 350, 358, 432, 454, 484, 574, 593], "ζ = 3/4*": [-31, 56, 69, 90, 105, 110, 158, 166, 179, 204, 230, 231, 257, 264, 277, 285, 303, 357, 372, 434, 453, 485, 566, 594], "ζ = 1": [-11, 50, 64, 96, 113, 119, 152, 167, 180, 199, 231, 237, 250, 266, 272, 284, 298, 360, 378, 434, 454, 484, 562, 594]}, "(0, 0, ζ)": {"ζ = 0": [0, 0, 0, 88, 94, 111, 125, 162, 164, 227, 239, 256, 257, 279, 281, 287, 325, 326, 354, 415, 463, 468, 589, 619], "ζ = 1/24*": [-7, 12, 17, 88, 95, 112, 126, 161, 164, 227, 239, 254, 260, 279, 281, 286, 324, 328, 353, 415, 462, 469, 589, 619], "ζ = 1/8*": [25, 29, 44, 87, 97, 116, 133, 158, 165, 226, 238, 249, 266, 274, 279, 285, 323, 334, 352, 417, 458, 471, 590, 618], "ζ = 1/4*": [46, 62, 81, 85, 104, 127, 142, 160, 166, 221, 232, 242, 266, 269, 277, 286, 328, 340, 346, 422, 450, 470, 591, 617], "ζ = 3/8*": [57, 76, 99, 109, 113, 132, 139, 155, 181, 213, 221, 236, 261, 264, 278, 300, 333, 335, 343, 428, 447, 464, 594, 615], "ζ = 1/2": [68, 68, 113, 121, 128, 134, 135, 143, 187, 212, 214, 234, 260, 260, 279, 313, 321, 338, 342, 429, 452, 457, 595, 613]}}, "density_of_states": {"bin_width_cm-1": 40, "percent_of_modes": [1, 8, 13, 8, 6, 11, 11, 9, 7, 4, 4, 7, 2, 1, 7, 0], "percent_imaginary": 0.2}, "mean_frequency_cm-1": null, "zero_point_energy_meV_per_atom": null, "vibrational_entropy_J_per_K_mol_atoms": null, "isochoric_heat_capacity_J_per_K_mol_atoms": null}, "structure": {"cell": {"a": 5.166, "b": 8.736, "c": 4.914, "beta": 90.02}, "sites": [["Y", "2a", 0, 0, 0], ["Co", "2b", 0, 0.3366, 0.5], ["F", "4c", 0.1414, 0.182, 0.7312], ["F", "4c", 0.1612, 0.4813, 0.7326], ["F", "4c", 0.199, 0.84, 0.7352]], "relaxed_in": "r²SCAN+U (U = 2.3 eV on Co)", "starting_structure": "a calculated one from the Alexandria database"}, "ground_state": {"method": "r²SCAN+U", "program": "our DFT code", "energy_above_hull_meV_per_atom": 68, "magnetic_order": "antiferromagnetic"}, "notes_on_the_results": {"notes": ["The force constants are from frozen waves at 8 distinct wavevectors, on a superlattice that is at least 9 Å across. One more wave was calculated, where the interpolation was imaginary.", "It isn't settled whether any mode is imaginary. The lowest calculated mode is 11i cm⁻¹ at the zone-boundary point q = (1, 0, 0) ≡ (0, 1, 0). That mode's stiffness is within the calculation's noise of zero. It has 57% of its kinetic energy on F and 33% on Y. F moves furthest.", "The sums over the modes don't count as values, since they need every mode to be real, which is in doubt. With every imaginary mode, which is 0.2% of all, taken as a real one of the same size, the sums over the zone give a mean frequency of 265 cm⁻¹, a zero-point energy of 49.3 meV per atom, and at 298 K an entropy of 25.9 and a heat capacity of 21.2 J/(K·mol of atoms). The lowest gap in the spectrum runs from 400 to 414 cm⁻¹.", "The forces are those of its calculated antiferromagnetic order at 0 K.", "Its d or f orbitals are ordered, and how its modes split depends on which of their states the search found.", "The dispersion's lines are in the reciprocal axes of the conventional cell, and run from Γ up to the wave that doubles the primitive cell. A point with * is interpolated, which is least sure for the lowest branches, and can make a real mode imaginary. At ζ = 0 the longitudinal modes have their shift for that direction. On a superlattice under 10 Å across, a low mode with * can be off by half or more, as one was in our test of HfVGe. A mode with * that lies below the lowest calculated one may be the interpolation's own error. The moments make some equivalent directions unlike. Each line is only one of those, and its indices don't say which. Here the interpolation may well make the lowest modes too soft.", "The remaining notes are on the crystal's structure and ground state.", "The crystal's relaxation began in space group P312 with 8 atoms in the primitive cell, and didn't keep that symmetry."]}, "run_times": {"this_property": ["Our DFT code, r²SCAN+U single point, 275 runs (spin-polarised): from 18 s (16 atoms, 96 k-points) to 3.9 min (48 atoms, 24 k-points) on 16 vCPUs, summing to 4.1 h.", "Our DFT code, PBEsol+U single point, 4 runs (16 atoms, spin-polarised): from 12 s (24 k-points, light settings) to 46 s (50 k-points) on 4 vCPUs (Intel Xeon), summing to 2.1 min.", "Our DFT code, PBEsol+U search for the lowest filling of the orbitals, 2 runs (16 atoms, 12 k-points, spin-polarised, light settings): 17 s to 1.8 min each on 4 vCPUs (Intel Xeon).", "Our DFT code, PBEsol+U relaxation, 2 runs (16 atoms, spin-polarised): 37 s (168 k-points, 2 steps) and 97 s (50 k-points, 21 steps) on 16 vCPUs (AMD EPYC).", "Our DFT code, PBEsol+U single point with band energies, 2 runs (16 atoms, 168 k-points, spin-polarised): 34 s (bands at 38 k-points) and 43 s (bands at 133 k-points) on 16 vCPUs (AMD EPYC).", "Our DFT code, PBEsol+U DFPT permittivity and Born charges with their ground state (16 atoms, 96 k-points, 192-point k-mesh for the field's response in a reduced basis, spin-polarised): 5.2 min on 16 vCPUs (AMD EPYC).", "phonopy, phonon spectrum and thermal properties from given force constants (8 atoms): 4 s on 4 vCPUs (Intel Xeon).", "phonopy, phonon density of states from given force constants (8 atoms): 3 s on 4 vCPUs (Intel Xeon).", "phonopy, phonon dispersion from given force constants (8 atoms): 2 s on 4 vCPUs (Intel Xeon).", "Together these used 69 vCPU-hours."]}}